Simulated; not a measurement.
{"formula": "YGaAl4", "space_group": "Immm", "property": "orbital make-up of the electronic states", "method": {"name": "r²SCAN, with Löwdin's projections of the states", "program": "our DFT code", "known_error": "In our tests on 61 crystals, our DFT code and VASP agreed within 0.05 eV on a centre and 1 point on a share nine times in ten, but another choice of orbitals often changes a share by 10 to 60% of itself, and typically moves a centre by 0.1 eV, or by 0.3 for an early metal's d and 0.7 for a metal's p."}, "notes": ["Our DFT code projects the states on free atoms' orbitals, made orthogonal by Löwdin's method, and our own script averages over energy, so counts and shares are approximate.", "A shell's centre is the mean energy of the middle 80% of its filled states, over all its element's atoms, and its marks are the means around their 10% and 90% points. Its count includes its share of the bonds, so a formally empty shell has one too.", "Energies are from the Fermi level, and states are counted down to −17 eV. A shell may have gaps between its marks, so its centre is a mean and needn't be a level. Weight in a distant band can pull a mark far out, and the centre too.", "Densities of states are of both spins, and are converged to about 5%, except beside narrow peaks and in dips. Those at the Fermi level are averaged over about 0.1 eV, so beside a steep edge they take in its tail.", "The rest of the states lies in shells that aren't named, such as most elements' outer s, or in no orbital, as between the atoms. Most metals' empty p shells aren't projected on, so their neighbours' counts and shares take in part of that weight.", "The d shell of Y is wide enough to take in part of the neighbours' states, so its weight in the filled states and at the Fermi level can be too high."], "values": {"filled_shells": {"Y 4d": {"electrons_per_atom": 2.6, "centre_eV": -2.46, "lower_mark_eV": -6.0, "upper_mark_eV": -0.5}, "Ga 4s": {"electrons_per_atom": 1.2, "centre_eV": -5.62, "lower_mark_eV": -9.4, "upper_mark_eV": -1.3}, "Ga 4p": {"electrons_per_atom": 1.8, "centre_eV": -3.88, "lower_mark_eV": -7.8, "upper_mark_eV": -0.8}, "Al 3p": {"electrons_per_atom": 2.0, "centre_eV": -3.43, "lower_mark_eV": -7.8, "upper_mark_eV": -0.7}}, "states_at_the_fermi_level_per_eV_per_atom": 0.37, "mean_states_per_eV_per_atom_in_ranges_from_the_fermi_level": {"−1.5 to 0 eV": 0.41, "−0.3 to 0 eV": 0.36, "0 to 0.3 eV": 0.36, "0 to 1.5 eV": 0.42}, "shares_at_the_fermi_level_percent": {"Al 3p": 45, "Y 4d": 24, "Ga 4p": 11, "Ga 4s": 4, "the rest": 15}, "states_at_the_fermi_level_per_eV_per_atom_of_its_element": {"Y 4d": 0.55, "Ga 4s": 0.092, "Ga 4p": 0.26, "Al 3p": 0.25}}, "structure": {"cell": {"a": 4.467, "b": 5.974, "c": 8.506}, "sites": [["Y", "2a", 0, 0, 0], ["Ga", "2d", 0.5, 0, 0.5], ["Al", "8l", 0, 0.235, 0.3348]], "relaxed_in": "r²SCAN", "starting_structure": "a calculated one from the Alexandria database"}, "ground_state": {"method": "r²SCAN", "program": "our DFT code", "energy_above_hull_meV_per_atom": 137, "magnetic_order": "none"}, "notes_on_the_results": {"notes": ["Within 1.5 eV of the Fermi level the density of states, per eV and atom and averaged over about 0.1 eV, is highest (0.50) at −0.70 eV. Within 1.5 eV of the Fermi level it is lowest (0.33) at +0.30 eV."]}, "run_times": {"this_property": ["Our DFT code, r²SCAN single point with density of states (6 atoms, 10×10×10 k-mesh, 18×18×18 k-mesh for the density of states): 17 s on 16 vCPUs (AMD EPYC)."]}}